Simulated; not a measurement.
{"formula": "Fe2Ni9Sb", "space_group": "P4/mmm", "property": "Mössbauer parameters", "of": {"nucleus": "121Sb"}, "method": {"name": "r²SCAN", "program": "dft", "known_error": "In our tests its isomer shifts missed 16 measured ones by 0.5 mm/s on average, and its quadrupole couplings missed 83 measured ones of various elements, three of them Sb's, by 10% in the median."}, "notes": ["The parameters are for atoms at rest. Velocities are for the γ ray of 37.13 keV. The coupling is eQVzz, for the ground level's tabulated quadrupole moment Q of −543 mb (Stone, IAEA, INDC(NDS)-0833, 2021).", "The hyperfine field rests on the calculated magnetic order, leaves out its orbital and dipolar parts, and isn't given as a value. At Sb in Pd₂MnSb it was 15% too large (Phys. Rev. C 13, OSTI 7362589).", "The isomer shift is against InSb, from the density at the nucleus by a straight line that is fitted to the measured shifts of 16 sites. In our tests that line put InSb itself at +0.47 mm/s, and not at zero. How well it ranks similar crystals hasn't been tested.", "Spin–orbit coupling is left out, which can move the gradients at and beside Sb. In our tests it moved some heavy elements' by next to nothing, and Bi's in Bi₂Se₃ by over half.", "The gradients are those of the magnetic state, whose order, uneven filling of the orbitals or slight distortion can give a site a gradient or an asymmetry that the structure's symmetry forbids.", "The remaining notes are on the crystal's structure and ground state.", "r²SCAN puts the magnetic metals Cr, Fe and Co too low in energy beside many of their compounds, so one that has been made can seem unstable, most of all where that element is among its competing phases.", "r²SCAN can give a metal moments that are too large, or that the real one lacks, and can choose the wrong order."], "caution": "The crystal's structure or ground state is in some doubt; see the notes after the results.", "values": {"sites": {"Sb": {"isomer_shift_mm_per_s": 2.95, "quadrupole_coupling_mm_per_s": -2.89, "Vzz_1e21_V_per_m2": 6.6, "asymmetry": 0, "Vzz_axis": "along c", "contact_hyperfine_field_T": null}}}, "structure": {"cell": {"a": 3.587, "c": 10.686}, "sites": [["Fe", "2g", 0, 0, 0.3405], ["Ni", "1c", 0.5, 0.5, 0], ["Ni", "2e", 0, 0.5, 0.5], ["Ni", "2h", 0.5, 0.5, 0.3387], ["Ni", "4i", 0, 0.5, 0.1803], ["Sb", "1a", 0, 0, 0]], "relaxed_in": "r²SCAN", "starting_structure": "a calculated one from the Alexandria database"}, "ground_state": {"method": "r²SCAN", "program": "dft", "energy_above_hull_meV_per_atom": 27, "magnetic_order": "antiferromagnetic", "kind_of_order_is_decided_in_this_method": false}, "notes_on_the_results": {"notes": ["At Sb the calculation gives a contact hyperfine field of zero.", "By Löwdin's projections, Sb's valence shell holds 1.62 s and 3.70 p electrons, of which the p orbital along the axis of Vzz holds 1.23 electrons, and the two across it 1.23 each on average. These counts move charge from anions to cations, so they compare only between sites with like neighbours, and to about 0.03 electron. In our tests an imbalance of under 0.2 electron followed the gradient poorly. In a few test crystals an s electron was worth about −19 mm/s of shift, and a p electron +1.", "The remaining notes are on the crystal's structure and ground state.", "The magnetic order is undecided, since the lowest states are too close to rank with confidence."]}, "run_times": {"this_property": ["r²SCAN single point with electric field gradients, 2 runs (24 atoms, spin-polarised): 74 s (392 k-points) and 1.7 min (676 k-points) on 16 vCPUs (AMD EPYC).", "r²SCAN single point (24 atoms, 392 k-points, spin-polarised): 93 s on 16 vCPUs (AMD EPYC).", "Together these used 72 vCPU-minutes."]}}